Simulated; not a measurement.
{"formula": "Sr3Al", "space_group": "Cmcm", "property": "a calculation that gave no result", "of": {"calculation": "the spins' linear response", "settings": {"transition": "Curie", "functional": "r2SCAN"}}, "method": {"name": "the spins' linear response, for the crystal as relaxed in r²SCAN", "program": "dft"}, "caution": "The crystal's structure or ground state is in some doubt; see the notes after the results.", "structure": {"cell": {"a": 4.403, "b": 14.782, "c": 10.799}, "sites": [["Sr", "4c", 0, 0.067, 0.25], ["Sr", "8f", 0, 0.3546, 0.0633], ["Al", "4c", 0, 0.7402, 0.25]], "relaxed_in": "r²SCAN", "starting_structure": "a calculated one from the Alexandria database"}, "ground_state": {"method": "r²SCAN", "program": "dft", "energy_above_hull_meV_per_atom": 47, "magnetic_order": "ferromagnetic", "kind_of_order_is_decided_in_this_method": false}, "notes_on_the_results": {"notes": ["The calculation in r²SCAN gave no ordering temperature. The response couldn't be completed, as happens where a moment dies on the finer mesh or the state is unstable, so there are no values.", "The remaining notes are on the crystal's structure and ground state.", "DFT often gives a metal weak moments that the real one lacks, so this one's may not be real."]}, "run_times": {"this_calculation": ["r²SCAN single point (8 atoms, 40 k-points, spin-polarised, light settings): 30 s on 4 vCPUs (Intel Xeon).", "r²SCAN single point with exchange couplings, stopped by an error (8 atoms, 324 k-points, spin-polarised): 1.9 min on 16 vCPUs (Intel Xeon).", "Together these used 33 vCPU-minutes."]}}